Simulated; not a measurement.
{"formula": "FePdO4", "space_group": "I4_1md", "property": "relaxed structure and formation energy", "method": {"name": "r²SCAN+U (U = 2.5 eV on Fe)", "program": "dft", "known_error": "On oxides and halides with a U in our tests, it missed measured formation enthalpies by 0.03 eV per atom and volumes by 1% on average. Its competing phases and elements may have used one too. Put on one zero, their energies agreed within 0.13 meV per atom in nine of ten, but about one magnetic run in fifty ended in another state."}, "notes": ["A learned potential took the relaxation's first steps, and DFT finished it. No distortion of lower symmetry was looked for, except any that an order of spins or orbitals brings, so the crystal may be unstable against one.", "The hull is built from a list of measured and predicted phases of these elements, in the same method. Most of those were relaxed by a learned potential and then loosely by DFT, which in a few left the potential's cell as it was.", "The energies of the metals with a U, and of O₂, F₂ and Cl₂, each have a shift that is fitted to measured formation enthalpies.", "The states at the Fermi level are averaged over about 0.1 eV.", "A label such as O1 counts that element's sites, in the structure's order.", "The formation energy is relative to Fe's fitted energy, fcc Pd (ferromagnetic in r²SCAN, unlike the real metal; the moments lower that metal by about 10 meV per Pd atom) and O₂'s fitted energy.", "Our list of phases has no other structure of this formula, so none was compared.", "r²SCAN+U can choose the wrong magnetic order, or give one to a crystal that really has none."], "caution": "Some of these results are doubtful; see the notes after them.", "values": {"formation_energy_eV_per_atom": -0.889, "energy_above_hull_meV_per_atom": 95, "band_gap_eV": 0.0, "states_at_fermi_level_per_eV_per_atom": 0.23, "unenhanced_sommerfeld_coefficient_mJ_per_K2_per_mol_of_atoms": 0.55, "density_g_per_cm3": 6.1, "volume_Å3_per_atom": 10.27, "magnetic_order": "ferromagnetic", "kind_of_order_is_decided_in_this_method": true, "net_moment_μB_per_formula_unit": 4.06, "dimensions_of_bonding": 3, "is_polar": true, "nearest_neighbours_Å": {"Fe–O": 1.89, "Pd–O": 1.97}, "neighbours": {"Fe": "6 O (2 at 1.89, 2 at 1.92 and 2 at 1.97 Å) [FeO₆ octahedron, angles 79 to 100°]", "Pd": "6 O (2 at 1.97 and 4 at 1.99 Å) [PdO₆ octahedron, angles 76 to 104°]", "O1": "1 Fe at 1.92 Å and 2 Pd at 1.97 and 1.99 Å", "O2": "2 Fe at 1.89 and 1.97 Å and 1 Pd at 1.99 Å"}, "shortest_distances_of_other_pairs_Å": {"Fe–Pd": 3.01, "Fe–Fe": 3.53, "Pd–Pd": 3.53}, "lowest_mixture_of_other_formulas": [{"formula": "PdO2", "space_group": "Pnnm", "share_of_atoms": 0.5, "formation_energy_eV_per_atom": -0.547, "structure_is_by_analogy": true}, {"formula": "Fe2O3", "space_group": "R-3c", "share_of_atoms": 0.417, "formation_energy_eV_per_atom": -1.703, "structure_is_from": "the Materials Project"}, {"formula": "O2", "share_of_atoms": 0.083}], "energy_above_that_mixture_meV_per_atom": 95}, "structure": {"cell": {"a": 6.378, "c": 6.06}, "sites": [["Fe", "4a", 0, 0, 0], ["Pd", "4a", 0, 0, 0.4964], ["O", "8b", 0, 0.1914, 0.7552], ["O", "8b", 0, 0.1921, 0.2384]], "relaxed_in": "r²SCAN+U (U = 2.5 eV on Fe)", "before_relaxation": {"source": "a calculated one from the Alexandria database", "space_group": "I4_1md", "cell": {"a": 6.486, "c": 6.249}, "sites": [["Fe", "4a", 0, 0, 0], ["Pd", "4a", 0, 0, 0.4877], ["O", "8b", 0, 0.1925, 0.7445], ["O", "8b", 0, 0.1975, 0.2421]]}}, "notes_on_the_results": {"notes": ["Through its 6 O, Fe shares edges with 2 Pd, and corners with 4 Fe (Fe–O–Fe 132°) and 4 Pd. Through its 6 O, Pd shares edges with 2 Fe, and corners with 4 Fe and 4 Pd (Pd–O–Pd 126°).", "The relaxed crystal is itself among the listed phases, one from Alexandria.", "Occupations of the d shells' natural orbitals, out of 1 for each spin, with U = 2.5 eV on Fe: Fe, majority 0.99 × 3, 0.89, 0.86 and minority 0.31, 0.28, 0.20, 0.18, 0.07.", "The electrons with a U may settle in several states, and this is the lowest that a search found in this cell.", "It has no gap, as the valence and conduction bands overlap, by at least 0.42 eV.", "The crystal comes out as a metal with its U, which suits insulators: a U favours moments, and an order of charges or orbitals that would open a gap can be missed."]}, "run_times": {"relaxation_and_ground_state": ["The learned potential PET-OMat, first guess at the structure, which DFT may not use (12 atoms): 7 s on 4 vCPUs (AMD EPYC).", "r²SCAN+U single point, 16 runs (12 atoms): from 9 s (45 k-points, spin-polarised, light settings) to 28 s (192 k-points, spin-polarised, light settings) on 4 vCPUs (AMD EPYC), summing to 4.1 min.", "r²SCAN+U single point, 12 runs (spin-polarised): from 13 s (24 atoms, 96 k-points, light settings) to 4.4 min (48 atoms, 192 k-points) on 16 vCPUs, summing to 10 min.", "r²SCAN+U search for the lowest filling of the orbitals, 3 runs (12 atoms, 3×3×3 k-mesh, spin-polarised, light settings): 10 to 35 s each on 4 vCPUs (AMD EPYC), summing to 55 s.", "r²SCAN+U relaxation, 5 runs (spin-polarised): from 22 s (12 atoms, 7×7×7 k-mesh, 6 steps) to 5.7 min (48 atoms, 72 k-points, 10 steps) on 16 vCPUs (AMD EPYC), summing to 8.4 min.", "r²SCAN+U single point with band energies, 5 runs (12 atoms, 768 k-points, spin-polarised): from 19 s (bands at 15 k-points) to 56 s (bands at 572 k-points) on 16 vCPUs, summing to 3.0 min.", "Together these used 6.1 vCPU-hours."]}}